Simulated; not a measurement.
{"formula": "Hf6PdBi2", "space_group": "P-62m", "property": "orbital make-up of the electronic states", "method": {"name": "r²SCAN, with Löwdin's projections of the states", "program": "our DFT code", "known_error": "In our tests on 61 crystals, our DFT code and VASP agreed within 0.05 eV on a centre and 1 point on a share nine times in ten, but another choice of orbitals often changes a share by 10 to 60% of itself, and typically moves a centre by 0.1 eV, or by 0.3 for an early metal's d and 0.7 for a metal's p."}, "notes": ["Our DFT code projects the states on free atoms' orbitals, made orthogonal by Löwdin's method, and our own script averages over energy, so counts and shares are approximate.", "A shell's centre is the mean energy of the middle 80% of its filled states, over all its element's atoms, and its marks are the means around their 10% and 90% points. Its count includes its share of the bonds, so a formally empty shell has one too.", "Energies are from the Fermi level, and states are counted down to −12 eV, or −17 for Hf 5d, Bi 6s and Bi 6p. A shell may have gaps between its marks, so its centre is a mean and needn't be a level. Weight in a distant band can pull a mark far out, and the centre too.", "Densities of states are of both spins, and are converged to about 5%, except beside narrow peaks and in dips. Those at the Fermi level are averaged over about 0.1 eV, so beside a steep edge they take in its tail.", "The rest of the states lies in shells that aren't named, such as most elements' outer s, or in no orbital, as between the atoms. Most metals' empty p shells aren't projected on, so their neighbours' counts and shares take in part of that weight.", "These states are calculated without spin–orbit coupling, which would split Bi 6p and Hf 5d."], "values": {"filled_shells": {"Hf 5d": {"electrons_per_atom": 3.1, "centre_eV": -1.95, "lower_mark_eV": -5.3, "upper_mark_eV": -0.4}, "Pd 4d": {"electrons_per_atom": 9.0, "centre_eV": -4.54, "lower_mark_eV": -5.2, "upper_mark_eV": -3.4}, "Bi 6s": {"electrons_per_atom": 1.5, "centre_eV": -12.14, "lower_mark_eV": -12.8, "upper_mark_eV": -9.3}, "Bi 6p": {"electrons_per_atom": 3.5, "centre_eV": -3.95, "lower_mark_eV": -5.8, "upper_mark_eV": -1.6}}, "states_at_the_fermi_level_per_eV_per_atom": 0.52, "mean_states_per_eV_per_atom_in_ranges_from_the_fermi_level": {"−1.5 to 0 eV": 0.87, "−0.3 to 0 eV": 0.53, "0 to 0.3 eV": 0.53, "0 to 1.5 eV": 0.76}, "shares_at_the_fermi_level_percent": {"Hf 5d": 87, "Pd 4d": 4, "Bi 6p": 2, "the rest": 7}, "states_at_the_fermi_level_per_eV_per_atom_of_its_element": {"Hf 5d": 0.68, "Pd 4d": 0.17, "Bi 6s": 0.006, "Bi 6p": 0.049}}, "structure": {"cell": {"a": 7.865, "c": 3.681}, "sites": [["Hf", "3f", 0.3965, 0, 0], ["Hf", "3g", 0.7533, 0, 0.5], ["Pd", "1a", 0, 0, 0], ["Bi", "2d", "1/3", "2/3", 0.5]], "relaxed_in": "r²SCAN", "starting_structure": "a calculated one from the Open Quantum Materials Database"}, "ground_state": {"method": "r²SCAN", "program": "our DFT code", "energy_above_hull_meV_per_atom": 0, "magnetic_order": "none"}, "notes_on_the_results": {"notes": ["Within 1.5 eV of the Fermi level the density of states, per eV and atom and averaged over about 0.1 eV, is highest (1.45) at −0.75 eV. It stays above half of that from −1.68 to −0.53 eV, which reaches beyond those 1.5 eV. Within 1.5 eV of the Fermi level it is lowest (0.52) at the Fermi level."]}, "run_times": {"this_property": ["Our DFT code, r²SCAN single point with density of states (9 atoms, 250 k-points, 1,800-point k-mesh for the density of states): 25 s on 16 vCPUs (AMD EPYC)."]}}